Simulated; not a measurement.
{"material": "amorphous SiO₂/largely crystalline HfO₂ with an oxide layer of 75% Gd and 25% Sr", "family": "dipole layers between amorphous silica and largely crystalline hafnia", "design": {"dopant": "Sr", "codopant": "Gd", "share": 75}, "added_cations_1e14_per_cm2": {"Gd": 5.44, "Sr": 1.81}, "method": "Learned potentials made this structure. NEP89 quenched the two films, and PET-MAD relaxed them, and then, with every mass set to 25 u, melted the middle of the stack at 5000 K, held it at 3200 K for 4.5 ps, cooled it to 1400 K in 9 ps and then to 100 K, and relaxed it. r²SCAN in VASP at 420 eV (PAW, Γ point, dipole correction) then relaxed it for up to 12 steps, towards 0.12 eV/Å. Atoms tagged 0 stayed where the potentials put them, and those tagged 2 moved as one body. A threshold shift is the vacuum step of a blank, which is the same stack with a layer of HfO₂, less this stack's. The learned potential is poor for open 4f shells, so it melted Y in place of Gd, and only the DFT relaxation tells the two apart. There Gd is trivalent, with its 4f electrons held in the core, so their levels are left out of the gap. Our DFT code has no PAW file of Eu, Gd or Yb with 4f in the core, so VASP calculated these cells. The undoped ones are our DFT code's.", "check_against_measurements": "This method missed its check: for six elements, differences between mean shifts were 0.32 V off, where 0.25 was allowed and predicting no change gives 0.44. That supports a large change's direction, and not its size. The other quantities are unchecked. Measured with Gd alone, in other stacks: about −0.35 V from a cap of unknown dose, though +0.11 V without the gate's silicon overlayer (Caraveo-Frescas et al., Applied Physics Letters, 2012). Measured with Sr alone, in other stacks: the most negative of five caps of unknown dose (Kirsch et al., Applied Physics Letters, 2008), whose shifts were 0.25 to 0.6 V in size (Sivasubramani et al., VLSI Symposium 2007).", "limits": "There is no silicon channel, gate metal or fixed charge, and the layer was put at the interface by hand. The potentials have no explicit long-range electrostatics. PET-MAD's energies favour large dipoles more than r²SCAN's do, so it probably exaggerates differences between layers. The slab's free faces can set its gap. The melt's height is fixed by an assumed volume for each oxide, which the added thickness mostly repeats.", "note": "This is one small glass. Its step scatters from glass to glass by 0.6 to 1.2 V, depending on the layer, so only the mean of many is a prediction. A state's shares are of its weight inside VASP's PAW spheres, and another division would give other shares.", "zero_of_the_shifts": "The blank only adds HfO₂ to HfO₂, which should shift nothing, yet its vacuum step lies 0.26 ± 0.05 V from that of the stack with no layer, for an unknown cause. So the zero of these shifts is unsure by about that much, and those from the blank were mostly more negative than the measured ones.", "threshold_shift_of_all_cells_V": {"mean": -0.618, "standard_error": 0.074, "cells": 128, "mean_from_the_stack_with_no_layer": -0.353}, "r2SCAN": {"vacuum_step_hafnia_less_silica_eV": -0.423, "slab_gap_eV": 4.236, "highest_filled_state_shares": {"O": 0.93, "Si": 0.0, "Hf": 0.06, "Gd": 0.01, "Sr": 0.0}, "lowest_empty_state_shares": {"O": 0.43, "Si": 0.2, "Hf": 0.01, "Gd": 0.3, "Sr": 0.05}, "threshold_shift_V": -1.101, "largest_force_left_eV_per_angstrom": 0.246, "dopants": {"Gd": {"effective_coordination_number": 5.23, "oxygen_bond_angstrom": 2.306, "share_of_its_oxygens_on_Si": 0.63, "share_of_its_oxygens_on_Hf": 0.44}, "Sr": {"effective_coordination_number": 4.23, "oxygen_bond_angstrom": 2.468, "share_of_its_oxygens_on_Si": 0.33, "share_of_its_oxygens_on_Hf": 0.67}}, "Si_O_Si_bridges": 39, "oxygens_on_one_Si": 18, "O_O_bonds": 0}, "structure_from_the_learned_potentials": {"cell_angstrom": [10.5, 10.5, 29.0], "elements": "O Si Si O O O Si O O O O Si O Si Si O Si Si O O O Si Si O O O O O O O O O Si O O O Si Si O O O Si O O O O Si O Si O Si O O O O Si O O Si Si O O Si Si O O Si O Si O O O Hf O O Hf O O Hf O O O Hf Hf Hf O O Hf O O Hf O O Hf O O O Hf O O O O O O Hf Hf O O O O O O O O O O O Hf Hf O O O O O O Hf Hf O O Hf O O Hf Hf Hf O O O O Hf O Hf Hf Hf O Gd O Gd Gd Sr O Gd O O O O O O Sr Gd O O Gd", "tags": "1101111001111010111110111011011110010100000000110000011001111100100100001221221122211221221112221111111221112112122212211121221222112222211112211111111111111111111", "positions_angstrom": [[2.145, 9.96, 9.709], [1.805, 8.379, 9.335], [0.545, 3.571, 8.731], [10.335, 3.222, 13.156], [1.514, 2.125, 8.802], [8.775, 4.681, 11.79], [3.894, 1.742, 11.376], [4.433, 6.752, 5.144], [5.133, 9.379, 5.64], [8.929, 9.371, 10.688], [4.824, 5.458, 9.378], [9.559, 7.223, 14.167], [0.577, 4.157, 10.198], [8.955, 9.348, 6.781], [5.125, 10.144, 13.474], [5.259, 4.156, 5.2], [0.817, 0.453, 16.14], [6.814, 2.953, 15.188], [4.37, 0.916, 12.703], [4.836, 1.25, 10.137], [8.3, 7.943, 14.831], [8.358, 6.497, 8.035], [10.25, 8.688, 11.526], [7.776, 3.553, 13.981], [2.217, 1.439, 11.251], [4.256, 7.725, 7.582], [8.693, 6.412, 9.643], [1.185, 9.928, 17.354], [6.817, 6.023, 7.958], [3.867, 3.339, 11.502], [9.426, 7.667, 12.504], [0.72, 9.581, 12.432], [5.906, 0.243, 9.387], [9.848, 2.943, 7.757], [9.446, 10.3, 7.995], [6.74, 10.067, 13.34], [4.066, 5.213, 5.578], [1.436, 0.935, 9.868], [5.896, 3.523, 7.611], [5.955, 1.586, 5.685], [10.474, 4.151, 5.468], [6.244, 3.152, 6.065], [1.408, 8.662, 7.818], [2.59, 8.597, 5.577], [10.284, 9.016, 5.856], [8.441, 7.936, 7.355], [7.882, 5.482, 10.746], [6.87, 3.807, 16.559], [6.064, 0.06, 6.299], [7.864, 3.404, 5.878], [1.165, 8.214, 6.285], [2.559, 4.74, 5.131], [1.379, 4.453, 7.634], [7.515, 0.786, 9.509], [10.31, 0.858, 10.222], [1.242, 4.994, 6.082], [0.971, 6.608, 6.114], [2.733, 7.013, 9.368], [9.094, 4.232, 13.314], [9.002, 0.127, 9.542], [5.953, 9.328, 10.126], [7.079, 4.303, 9.914], [9.262, 3.897, 6.543], [3.867, 6.323, 8.371], [0.623, 7.956, 10.37], [5.434, 0.229, 7.799], [4.122, 8.143, 5.984], [8.928, 6.424, 18.09], [6.134, 4.733, 8.672], [9.126, 5.378, 7.184], [7.634, 10.082, 6.142], [3.843, 5.244, 7.178], [3.892, 2.341, 18.338], [5.493, 7.684, 22.052], [5.492, 10.407, 21.859], [8.934, 10.163, 19.616], [8.992, 7.683, 22.051], [7.244, 5.197, 23.814], [3.613, 1.915, 15.102], [5.598, 6.309, 18.079], [8.995, 10.406, 21.86], [0.242, 2.756, 23.864], [8.992, 3.904, 23.441], [0.007, 2.354, 18.55], [5.309, 5.189, 19.697], [3.742, 5.198, 23.814], [8.991, 2.432, 22.051], [4.24, 9.503, 16.809], [3.742, 8.006, 23.866], [7.242, 2.756, 23.869], [9.166, 5.238, 19.683], [7.25, 1.0, 20.198], [8.724, 8.987, 17.758], [8.994, 9.153, 23.442], [0.243, 8.005, 23.865], [0.243, 10.448, 23.816], [0.203, 6.464, 20.263], [1.99, 5.54, 19.674], [2.34, 2.676, 13.753], [5.632, 0.961, 18.112], [3.392, 8.048, 15.781], [7.245, 6.122, 20.116], [0.298, 9.146, 19.593], [0.242, 5.198, 23.814], [1.993, 3.903, 23.44], [7.205, 2.348, 17.976], [3.739, 9.41, 18.863], [1.847, 6.508, 17.979], [7.242, 10.446, 23.816], [3.769, 6.433, 20.291], [7.089, 8.924, 19.769], [8.994, 5.157, 21.856], [1.978, 1.764, 18.875], [1.993, 10.406, 21.859], [5.493, 5.158, 21.858], [5.493, 2.432, 22.053], [5.754, 3.328, 19.06], [5.493, 3.904, 23.441], [7.242, 6.568, 22.34], [0.51, 4.151, 19.285], [8.869, 1.041, 18.109], [8.655, 3.468, 18.877], [1.993, 2.432, 22.051], [6.147, 8.852, 17.01], [3.743, 2.756, 23.867], [3.742, 1.317, 22.342], [7.21, 7.553, 18.295], [7.243, 8.005, 23.868], [1.992, 5.157, 21.858], [1.993, 9.153, 23.442], [3.665, 3.303, 16.537], [3.9, 1.076, 20.239], [0.242, 6.568, 22.34], [5.494, 9.154, 23.442], [0.241, 1.317, 22.341], [1.992, 7.684, 22.049], [3.742, 10.447, 23.817], [0.017, 1.089, 20.176], [9.465, 5.583, 14.125], [1.953, 10.381, 19.572], [9.997, 0.123, 15.202], [7.242, 1.318, 22.342], [3.742, 6.568, 22.34], [5.541, 10.339, 19.782], [6.811, 6.362, 11.583], [6.948, 8.526, 11.802], [1.969, 0.377, 14.933], [7.928, 9.9, 15.776], [0.212, 7.895, 17.663], [5.179, 4.845, 12.701], [4.783, 0.039, 15.013], [0.699, 1.149, 13.356], [0.582, 1.982, 16.66], [7.274, 1.525, 15.839], [5.355, 2.953, 14.455], [3.445, 0.875, 16.918], [0.478, 7.596, 14.848], [2.814, 5.872, 13.124], [3.688, 5.709, 16.663], [1.8, 4.156, 12.163], [4.516, 8.736, 12.957], [3.448, 4.265, 19.03], [2.478, 7.93, 13.827]]}, "structure_after_r2SCAN": {"cell_angstrom": [10.5, 10.5, 29.0], "elements": "O Si Si O O O Si O O O O Si O Si Si O Si Si O O O Si Si O O O O O O O O O Si O O O Si Si O O O Si O O O O Si O Si O Si O O O O Si O O Si Si O O Si Si O O Si O Si O O O Hf O O Hf O O Hf O O O Hf Hf Hf O O Hf O O Hf O O Hf O O O Hf O O O O O O Hf Hf O O O O O O O O O O O Hf Hf O O O O O O Hf Hf O O Hf O O Hf Hf Hf O O O O Hf O Hf Hf Hf O Gd O Gd Gd Sr O Gd O O O O O O Sr Gd O O Gd", "tags": "1101111001111010111110111011011110010100000000110000011001111100100100001221221122211221221112221111111221112112122212211121221222112222211112211111111111111111111", "positions_angstrom": [[2.119, 9.959, 9.688], [1.804, 8.377, 9.321], [0.545, 3.571, 8.731], [10.165, 3.35, 13.172], [1.512, 2.13, 8.74], [8.858, 4.878, 11.736], [3.816, 1.904, 11.251], [4.433, 6.752, 5.144], [5.133, 9.379, 5.64], [8.9, 9.425, 10.617], [4.821, 5.458, 9.374], [9.401, 7.353, 14.041], [0.513, 4.157, 10.181], [8.955, 9.348, 6.781], [5.104, 10.368, 13.326], [5.259, 4.156, 5.2], [0.715, 0.539, 15.82], [6.588, 3.175, 14.949], [4.286, 1.106, 12.594], [4.814, 1.387, 10.057], [8.053, 8.134, 14.437], [8.358, 6.497, 8.035], [10.202, 8.693, 11.4], [7.533, 3.822, 13.761], [2.186, 1.463, 11.158], [4.256, 7.725, 7.582], [8.697, 6.468, 9.622], [1.024, 10.058, 17.074], [6.817, 6.023, 7.958], [3.707, 3.496, 11.358], [9.42, 7.651, 12.361], [0.679, 9.598, 12.281], [5.895, 0.332, 9.385], [9.848, 2.943, 7.757], [9.446, 10.3, 7.995], [6.719, 10.388, 13.211], [4.066, 5.213, 5.578], [1.417, 0.943, 9.806], [5.896, 3.523, 7.611], [5.955, 1.586, 5.685], [10.474, 4.151, 5.468], [6.244, 3.152, 6.065], [1.408, 8.662, 7.818], [2.59, 8.597, 5.577], [10.284, 9.016, 5.856], [8.441, 7.936, 7.355], [7.867, 5.56, 10.717], [6.585, 4.008, 16.326], [6.064, 0.06, 6.299], [7.864, 3.404, 5.878], [1.165, 8.214, 6.285], [2.559, 4.74, 5.131], [1.379, 4.453, 7.634], [7.505, 0.891, 9.457], [10.287, 0.921, 10.194], [1.242, 4.994, 6.082], [0.971, 6.608, 6.114], [2.75, 7.022, 9.378], [8.964, 4.397, 13.275], [8.969, 0.194, 9.509], [5.961, 9.443, 10.157], [7.099, 4.331, 9.909], [9.262, 3.897, 6.543], [3.867, 6.323, 8.371], [0.582, 7.927, 10.281], [5.434, 0.229, 7.799], [4.122, 8.143, 5.984], [8.674, 6.525, 17.672], [6.134, 4.733, 8.672], [9.126, 5.378, 7.184], [7.634, 10.082, 6.142], [3.843, 5.244, 7.178], [3.67, 2.505, 18.017], [5.261, 7.879, 21.603], [5.259, 10.602, 21.409], [8.734, 10.318, 19.235], [8.76, 7.879, 21.601], [7.012, 5.393, 23.364], [3.45, 2.032, 14.843], [5.39, 6.456, 17.683], [8.763, 10.602, 21.41], [0.01, 2.952, 23.414], [8.76, 4.1, 22.991], [-0.202, 2.506, 18.119], [5.069, 5.348, 19.288], [3.509, 5.393, 23.364], [8.758, 2.628, 21.601], [4.084, 9.7, 16.567], [3.509, 8.201, 23.416], [7.01, 2.951, 23.42], [8.948, 5.368, 19.26], [7.022, 1.209, 19.738], [8.528, 9.097, 17.479], [8.762, 9.349, 22.993], [0.011, 8.201, 23.416], [0.011, 10.644, 23.367], [-0.021, 6.633, 19.787], [1.773, 5.663, 19.255], [2.15, 2.772, 13.546], [5.396, 1.083, 17.698], [3.249, 8.256, 15.554], [7.023, 6.303, 19.704], [0.082, 9.342, 19.277], [0.009, 5.394, 23.364], [1.761, 4.099, 22.991], [6.976, 2.478, 17.697], [3.55, 9.558, 18.565], [1.696, 6.59, 17.552], [7.01, 10.642, 23.366], [3.534, 6.597, 19.856], [6.879, 9.099, 19.435], [8.762, 5.353, 21.407], [1.738, 1.954, 18.531], [1.761, 10.602, 21.409], [5.261, 5.353, 21.408], [5.261, 2.628, 21.604], [5.521, 3.467, 18.736], [5.261, 4.1, 22.991], [7.01, 6.764, 21.891], [0.274, 4.318, 18.821], [8.666, 1.155, 17.675], [8.451, 3.586, 18.508], [1.761, 2.628, 21.602], [5.965, 9.018, 16.758], [3.51, 2.952, 23.417], [3.51, 1.513, 21.892], [6.995, 7.685, 17.976], [7.011, 8.201, 23.418], [1.759, 5.353, 21.408], [1.761, 9.349, 22.992], [3.482, 3.443, 16.22], [3.69, 1.256, 19.816], [0.009, 6.763, 21.89], [5.261, 9.35, 22.993], [0.009, 1.513, 21.891], [1.76, 7.88, 21.6], [3.51, 10.643, 23.368], [-0.226, 1.282, 19.751], [9.329, 5.72, 14.136], [1.733, 10.565, 19.181], [9.879, 0.206, 14.897], [7.009, 1.514, 21.893], [3.51, 6.764, 21.89], [5.344, 10.48, 19.389], [6.76, 6.421, 11.511], [6.92, 8.604, 11.898], [1.857, 0.387, 14.593], [7.77, 10.134, 15.56], [0.025, 7.974, 17.378], [5.022, 5.052, 12.534], [4.708, 0.236, 14.852], [0.479, 1.276, 13.092], [0.458, 2.09, 16.257], [7.126, 1.769, 15.557], [5.148, 3.125, 14.191], [3.168, 1.024, 16.634], [0.268, 7.793, 14.785], [2.71, 6.111, 13.066], [3.512, 5.856, 16.201], [1.638, 4.377, 12.152], [4.584, 8.915, 12.83], [3.238, 4.398, 18.692], [2.319, 8.244, 13.648]]}, "run_times": ["melt and quench of 2 cells with the learned potential PET-MAD, 64 runs (163 atoms): 2,127 to 6,183 s each on 4 vCPUs (AMD EPYC, Intel Xeon).", "r²SCAN relaxation in VASP, 128 runs (163 atoms): 764 to 6,133 s each on 16 vCPUs (AMD EPYC, Intel Xeon).", "HSE06 single point in VASP, 4 runs (163 atoms): 1,410 to 1,821 s each on 16 vCPUs (AMD EPYC, Intel Xeon)."]}